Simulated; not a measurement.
{"formula": "Hf2Cr2C3", "space_group": "C2/m", "property": "electron–phonon coupling and superconductivity", "method": {"name": "An attempt at harmonic phonons and their coupling to the electrons by linear response in r²SCAN, without spin–orbit coupling, and then at the isotropic Eliashberg equations, with an assumed μ* of 0.13, the conventional value (arXiv:cond-mat/9604124), which we take at the phonons' root mean square energy", "program": "dft", "known_error": "In our tests on 39 superconductors it gave 0.3 to 5.5 times the measured transition temperature, and typically 1.3 times, on 20 its λ was typically 1.5 times the value inferred from experiment, and a few metals that hardly superconduct, or don't, got transitions of up to 12 K."}, "notes": ["Spin fluctuations are left out, and if they are strong here they would lower the transition, or remove it.", "In our test, V and two compounds of Ni got three to five times their measured transitions, and other crystals that are rich in V, Cr or Ni may too.", "The remaining notes are on the crystal's structure and ground state.", "r²SCAN puts the magnetic metals Cr, Fe and Co too low in energy beside many of their compounds, so one that has been made can seem unstable, most of all where that element is among its competing phases.", "r²SCAN can give a metal moments that are too large, or that the real one lacks, and can choose the wrong order."], "caution": "Some of these results are doubtful; see the notes after them.", "values": {"electron_phonon_coupling_lambda": null, "superconducting_temperature_K": null}, "structure": {"cell": {"a": 10.68, "b": 3.148, "c": 5.21, "beta": 109.52}, "sites": [["Hf", "4i", 0.3898, 0, 0.1638], ["Cr", "4i", 0.1552, 0, 0.3366], ["C", "2a", 0, 0, 0], ["C", "4i", 0.2454, 0, 0.7357]], "relaxed_in": "r²SCAN", "starting_structure": "a calculated one, made by putting other elements into a structure from the Materials Project or the Crystallography Open Database and relaxing it with the learned potential PET-OMat"}, "ground_state": {"method": "r²SCAN", "program": "dft", "energy_above_hull_meV_per_atom": 56, "magnetic_order": "antiferromagnetic"}, "notes_on_the_results": {"notes": ["No value is given. The ground state has moments, which a run in PBEsol didn't keep, and this calculation is of the crystal without them.", "The run's numbers follow all the same. They may be far off.", "The DFT code relaxed the crystal again in r²SCAN, where its volume is 1.9% smaller and its cell's proportions change by 2%. Linear response gave its harmonic phonons and their coupling to the electrons, on a mesh that stands for a supercell 12 Å wide. The electrons' smearing of 0.4 eV, with which the phonons were calculated, can hide a weak charge-density wave. For the sums over the Fermi surface, the phonons and their coupling were interpolated onto a much denser mesh.", "Coupling: λ = 0.46, with 0.58 states per eV per atom at r²SCAN's Fermi level. The phonons that couple have a logarithmic mean of 31.8 meV and a root mean square of 45.1 meV, so λ⟨ω²⟩ = 934 meV². That product goes inversely as the mass of the atoms that move, so it weighs light atoms most, and compares the strength of scattering only between crystals of like masses. The highest phonon is 91.5 meV.", "Phonons under 30.4 meV give half of λ. By wavevector, the 45% of the zone that couples most strongly gives half. The three lowest of the 21 branches give 18%. By the atoms that move, Hf gives 0.15, Cr gives 0.20 and C gives 0.12.", "Transition: the isotropic Eliashberg equations give 1.4 K with an assumed repulsion of μ* = 0.13 at the phonons' root mean square energy, 2.7 K with 0.10 and 0.64 K with 0.16. McMillan's formula gives 1.7 K, and Allen and Dynes's 1.8 K.", "The anisotropic equations, which let the gap vary over the Fermi surface as it can in a clean crystal, and follow the density of states away from the Fermi level, give 1.9 K. At a quarter of that temperature, the middle 90% of the states at the Fermi level have gaps of 0.17 to 0.38 meV, a spread of 79% of their mean.", "The coupling makes the electrons 1 + λ = 1.46 times as heavy, and with that their heat capacity over the temperature is γ = 14.05 mJ/(mol K²) per formula unit. The bands alone give a plasma energy of E = 3.6 eV and a Fermi speed of v = 0.31 × 10⁶ m/s, in the mean over directions. Without defects, the London penetration depth is then ħc√(1 + λ)/E = 67 nm. Mitrović's fit gives a superconducting gap of Δ = 0.216 meV for the isotropic transition, and so a coherence length of ħv/(πΔ(1 + λ)) = 206 nm.", "With an eighth of the points on the mesh for the Fermi surface, λ comes out within 1%, and the transition within 0.1 K. The full mesh's density of states is within 3% of the converged one. The phonons' own mesh wasn't refined. At q = (0, 0, 0.5), q = (0.5, 0.5, 0) and q = (1, 0, −0.5) in the reciprocal axes of the cell that is given, where a distortion would double the primitive cell, the phonons are merely interpolated, so an instability there could be missed."]}, "run_times": {"this_property": ["r²SCAN single point, 2 runs (7 atoms): 5 s (120 k-points) and 24 s (1,152 k-points) on 4 vCPUs (Intel Xeon).", "r²SCAN relaxation (7 atoms, 525 k-points, 8 steps): 17 s on 4 vCPUs (AMD EPYC 9R45).", "r²SCAN DFPT electron–phonon coupling with its ground state, Boltzmann resistivity and Eliashberg equations (7 atoms, 432 k-points, 16-point q-mesh, 8,192-point fine k- and q-mesh): 98 min on 60 vCPUs (Intel Xeon).", "Together these used 98 vCPU-hours."]}}